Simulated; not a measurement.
{"what": "Modifying a surface, as before an etch: OH replaced by F, on hydroxylated MgO(111), with 13.1 bridging OH per nm²", "coverage": "1 exchange in the cell, which is 1.1 per nm², or 1/12 for each (1×1) cell of the unreconstructed face", "series": "The coverage changes, through 1, 3, 6, 9 and 12 in the cell.", "method": "Plane-wave PAW DFT in our DFT code, with a smooth cutoff centred on 570 eV, a Γ-centred 2×2 mesh, a dipole correction, and Gaussian smearing of 0.02 eV, extrapolated to zero. Slabs and gases were relaxed in r²SCAN+rVV10. RPBE, rev-vdW-DF2 and HSE06 are single points on the r²SCAN+rVV10 structures and lattice, and of those only rev-vdW-DF2 has dispersion. The cell keeps the untreated lattice, so a modified layer can be strained. Energies have no zero-point, thermal or spin–orbit terms, and none is a barrier. Each slab's energy had a search for lower electronic states, spin-polarised ones included (a lighter one in HSE06). Each gas is the lowest of a few shapes, in each functional's own lowest spin, which needn't be the measured ground state.", "starting_surface": "Mg₃₆H₂₄O₄₈, over 91.5 Å². The slab was cut from the bulk crystal, with 3 layers of Mg, of which the lowest is held. Both its outer planes are of OH.", "search": "Basin hopping with short anneals, on the learned potentials PET-MAD-XS and PET-MAD-S (1.6), which have no spin, tried 5,966 structures, with the added atoms on the surface, in its bonds and beneath it. The lowest structures with other added elements were also tried here, first on a learned potential. The surface's own atoms could move, but none was added or lost beyond the exchange, which fixes only the net composition. A structure didn't count if a molecule had come off (but for a hydride that hydrogen bonds hold), if two like added atoms had bonded, if one lay among the held atoms, or if it stood over 6 Å above the starting top. DFT calculated 1 of them and relaxed 1, with PET-MAD-S choosing the optimiser's steps. The lowest in this cell needn't be the real surface's form, nor one that it can reach.", "known_errors": "This surface's values haven't been checked against measurements. On elemental metals, r²SCAN+rVV10 overbound 14 measured adatoms by a mean 12% of their bonds (0.41 eV), and RPBE erred by 5%. Against nine measured enthalpies of reactions among main-group gases, the bare electronic energies were off by a mean 2% (0.16 eV) in r²SCAN+rVV10, 8% in RPBE, 5% in rev-vdW-DF2 and 2% in HSE06. Against four of tungsten's fluorides, which also lack spin–orbit coupling, r²SCAN+rVV10 overbound by a mean 7% (0.9 eV). Removal energies haven't been checked against measurements, and aren't etch rates. They can jump by several eV between coverages, with how well the hole heals. Of about 1,600 whose remaining atoms another calculation also reached, a fifth were over 10% lower with the rest in its lowest known form. RPBE's removal energies can be far below the others'. In one test each on Si, TiN and HfO₂, relaxing the slabs in RPBE at its own volume raised them by 1, 5 and 19% (up to 0.65 eV), which closed under a fifth of that difference. A second search, twice as hard and from another seed, ended over 0.05 eV a cell above or below the first in 3 of 78 plain overlayers, and in 33 of 76 rebuilt layers. Those 33 differed by a median 3% of the mean reaction energy (0.04 eV), and four by over 10%. On the same structures and one k-point, VASP differed from our DFT code by a mean 0.7% in both 173 reaction energies (0.01 eV) and 100 removal energies (0.03 eV).", "lowest_structure_in_r²SCAN+rVV10": "The added atoms lie on the surface, and break none of its back bonds.", "reaction_energies_eV (negative is downhill)": [{"reaction": "OH(surface) + HF(g) → F(surface) + H₂O(g)", "mean_from_the_starting_surface": {"r²SCAN+rVV10": -0.93, "RPBE": -1.04, "rev-vdW-DF2": -0.91, "HSE06": -0.97}, "methods_on_its_sign": "they agree"}, {"reaction": "OH(surface) + 1/2 F₂(g) → F(surface) + 1/2 O₂(g) + 1/2 H₂(g)", "mean_from_the_starting_surface": {"r²SCAN+rVV10": -1.26, "RPBE": -1.37, "rev-vdW-DF2": -1.2, "HSE06": -1.26}, "methods_on_its_sign": "they agree"}], "the_modified_layer": {"about": "All in r²SCAN+rVV10, as means over each group. For the surface's own atoms, two numbers are the values before and after the modification. Bonds are judged by distance. A back bond joins two of the starting surface's atoms, other than H and terminal groups, and counts as broken once it's 25% longer or another atom has gone into it. ICOHP (more negative for a stronger covalent bond, and not a bond energy) and the bond order ICOBI come from our DFT code's own, still provisional projection, and compare only between bonds of the same elements. Bader's charges are left out where their basins are in doubt. Löwdin's depend on the projection, and show only trends. An H on an anion can lie near enough to Mg to count as bonded to it, here and in the removals, which is only a contact.", "added_atoms": [{"atoms": "1 F, bonded to 3 Mg", "height_over_those_Å": 1.03, "Bader_charge_e": -0.92, "Löwdin_charge_e": -0.78, "F–Mg": {"length_Å": 1.995, "ICOHP_eV": -1.26, "ICOBI": 0.1}}], "lowest_and_highest_added_atom_over_the_starting_top_Å": [-1.01, -1.01], "mean_distance_to_the_nearest_like_added_atom_Å": {"F": 10.28}, "the_surface's_atoms": [{"atoms": "3 Mg, bonded to 1 F of the added atoms", "rise_Å": -0.02, "Bader_charge_e": [1.75, 1.75], "change_of_Löwdin_charge_e": 0.01, "back_bonds_an_atom": {"before": 6.0, "kept": 5.0, "lost_in_the_exchange": 1.0}, "kept_back_bonds": {"to": "O", "length_Å": [2.068, 2.058], "ICOHP_eV": [-1.42, -1.43], "ICOBI": [0.136, 0.139]}}], "broken_back_bonds_in_the_cell": 0}, "levels_eV": {"about": "The edges are the highest filled and lowest empty levels on the mesh, from the vacuum over the top face. The whole slab's are often states of its untreated back, so the upper half's take only levels with a third or more of their weight above about the starting slab's middle, and can jump by 1 eV or more as a level crosses that share. They are a thin slab's, which may be surface states, and aren't the bulk's ionisation energy or electron affinity.", "edges": {"r²SCAN+rVV10": {"before": {"whole_slab": [-3.83, -0.58], "upper_half": [-3.83, -0.58]}, "after": {"whole_slab": [-4.11, -0.83], "upper_half": [-4.11, -0.55]}}, "HSE06": {"before": {"whole_slab": [-4.51, -0.66], "upper_half": [-4.51, -0.66]}, "after": {"whole_slab": [-4.81, -0.93], "upper_half": [-4.81, -0.64]}}}, "rise_of_the_vacuum_level_over_the_held_atoms'_potential": {"r²SCAN+rVV10": 0.28, "RPBE": 0.26, "rev-vdW-DF2": 0.26, "HSE06": 0.29}}, "other_structures": {"others_that_r²SCAN+rVV10_relaxed_to_within_0.01_to_0.2_eV_a_cell": 0}, "structure": {"about": "Relaxed in r²SCAN+rVV10, in Cartesian Å, and without its 60 deepest atoms.", "cell": [[10.276, 0.0, 0.0], [-5.138, 8.899, 0.0], [0.0, 0.0, 28.0]], "added": ["F 0.86 7.41 9.89"], "others": ["H 5.99 4.44 10.90", "H 0.85 1.48 10.90", "H 3.42 2.96 10.90", "H 5.98 7.41 10.90", "H 8.56 2.96 10.90", "H -1.65 8.85 10.89", "H -1.65 5.97 10.89", "H 3.35 5.96 10.89", "H 0.85 4.53 10.89", "H 5.99 1.39 10.89", "H 3.34 8.85 10.89", "O 5.99 4.45 9.95", "O 0.86 1.48 9.95", "O 3.42 2.96 9.94", "O 6.00 7.41 9.94", "O 8.56 2.96 9.94", "O 0.86 4.47 9.94", "O -1.69 8.88 9.94", "O 5.99 1.45 9.94", "O 3.40 8.88 9.94", "O 3.40 5.94 9.94", "O -1.69 5.94 9.94", "Mg -3.42 8.90 8.89", "Mg 4.28 4.45 8.89", "Mg 1.71 2.97 8.89", "Mg 6.85 2.96 8.89", "Mg -3.42 5.93 8.89", "Mg 9.42 1.47 8.89", "Mg 4.28 1.48 8.88", "Mg -0.86 4.44 8.88", "Mg 4.28 7.41 8.88", "Mg -0.85 7.41 8.86", "Mg 1.71 5.94 8.86", "Mg 1.71 8.89 8.86", "O 2.57 1.48 7.67", "O 5.14 2.96 7.67", "O 5.14 5.93 7.66", "O 5.14 8.90 7.66", "O 0.00 2.96 7.66", "O 7.71 4.45 7.66", "O -2.57 7.41 7.66", "O 2.57 4.45 7.66", "O 7.71 1.48 7.66", "O 0.00 5.93 7.65", "O 0.00 8.89 7.65", "O 2.57 7.41 7.65"]}, "beyond_DFT": {"method": "The RPA is exact exchange and the random-phase approximation's correlation on PBEsol's orbitals, in our DFT code, as single points without spin on the r²SCAN+rVV10 structures, and rSE adds renormalised single excitations. The slabs have one shifted k-point, or 2×2 where that needed a large correction, and 10 Å or more of vacuum, and the response a cutoff of 200 eV, with our DFT code's own corrections for the mesh and that cutoff. A 2×2 mesh moved three such energies by at most 2%, and six with large corrections by 1 to 22% (about 0.02 eV at most). 400 eV moved three on Si(100) by about 1%. These values haven't been checked against measurements.", "k_mesh": "1×1", "reaction": "OH(surface) + HF(g) → F(surface) + H₂O(g)", "mean_from_the_starting_surface_eV": {"RPA": -0.94, "RPA+rSE": -0.93}}, "run_times": ["r²SCAN+rVV10 relaxation of the starting surface in our DFT code, with other functionals' single points (108 atoms): 1,101 s on 16 vCPUs (Intel Xeon).", "r²SCAN+rVV10 relaxations of a gas in our DFT code, with other functionals' single points, 5 runs (2 to 3 atoms): 29 to 1,851 s each on 8 vCPUs (AMD EPYC).", "relaxations with the treatment undone, on the learned potential PET-MAD-S (1.6): 150 s on 16 vCPUs (Intel Xeon).", "HSE06 single points in our DFT code, from r²SCAN+rVV10's states (108 atoms): 706 s on 32 vCPUs (AMD EPYC 9755).", "basin hopping on the learned potentials PET-MAD-XS and PET-MAD-S (1.6), 2 runs (107 atoms): 1,249 to 1,573 s each on 16 vCPUs (AMD EPYC, Intel Xeon).", "r²SCAN+rVV10 relaxations of a coverage's candidates in our DFT code, with other functionals' single points (107 atoms): 392 s on 16 vCPUs (Intel Xeon).", "relaxations with a learned potential, and not DFT, 2 runs (107 atoms): 1 s each on one shared H100.", "a look for atoms to remove, on the learned potential PET-MAD-S (1.6): 2 s on 16 vCPUs (Intel Xeon).", "HSE06 single points in our DFT code, from r²SCAN+rVV10's states (107 atoms): 39 s on one H100.", "the RPA on PBEsol's orbitals, in our DFT code, 3 runs (3 to 108 atoms): 14 to 41 s each on one H100.", "the RPA on PBEsol's orbitals, in our DFT code (2 atoms): 10 s on one H200."]}